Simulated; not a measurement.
{"title": "A matched pair for the selective deposition of Mo: MoO₂(acac)₂, with SiMe₂(NMe₂)₂ as the inhibitor, on Mo(110) and on Si₃N₄", "precursor": "MoO₂(acac)₂ [bis(acetylacetonato)dioxomolybdenum]", "inhibitor": "SiMe₂(NMe₂)₂ [bis(dimethylamino)dimethylsilane]", "co-reactant": "H₂ [hydrogen]", "series": ["Selective deposition: each precursor, after SiMe₂(NMe₂)₂ [bis(dimethylamino)dimethylsilane], on two surfaces. The first is bare Mo(110), and the second is amorphous Si₃N₄ with 4.3 NH₂ and 4.3 NH per nm²", "Selective deposition: MoO₂(acac)₂ [bis(acetylacetonato)dioxomolybdenum], after each inhibitor, on two surfaces. The first is bare Mo(110), and the second is amorphous Si₃N₄ with 4.3 NH₂ and 4.3 NH per nm²"], "method": "Plane-wave PAW DFT, on periodic slabs. Learned potentials quenched any glass and proposed the poses and paths, and r²SCAN+rVV10 refined the lowest, so it gives the structures, bond lengths and charges. The other functionals' energies are single points on those structures, with hybrids only where the slab has a gap. A lower pose or path may exist, and only a few sorts of first reaction were searched. On a layer those were up to three sorts at what is left of the surface, and one attack on the inhibitor.", "known_errors": "Such calculations failed our test of whether they predict a measured selectivity. A kinetic rule, which we fixed beforehand, turned their energies into a call of growth on one surface, on the other, or with no selectivity. It was right for 22 of 50 published cases (44%), where always saying “no selectivity” is right for 25. Of the 25 selective cases it got 6 and had 3 backwards, and it called 9 of the other 25 selective. Where all the functionals agreed it was right for 19 of 38. On 24 further cases it got 11, as does that same guess. This tests the slabs, the energies and that rule together, and says nothing of any one energy's accuracy. The simpler comparisons of rates that are given here weren't tested themselves, and neither they nor the methods' agreement should be read as a forecast of whether or where a film grows. Each surface is one small, ideal patch, which is taken to stay as it is. A rate is that of the most reactive site that was found, however scarce, so a face with few such sites can seem as reactive as one with many. Steps, grain boundaries, dirt, later reactions, the precursor's decomposition in the gas and the growth of nuclei are left out, so a ratio of first steps' rates isn't a film's selectivity. This method's transition states missed our check against measurements: r²SCAN+rVV10 put 18 of 19, mostly of small molecules on silicon and metals, lower against the gas than experiments do, and was off by 0.38 eV on average (76% of their mean size, or 3.7 decades in a rate at 250 °C), and rev-vdW-DF2 by 0.30 eV (59%). A second check judged r²SCAN+rVV10's mean errors by pass marks that we fixed beforehand. Its measurements are mostly of small molecules, and its desorptions mostly of weakly bound ones, near 200 K. The 55 free-energy barriers to desorption from metals were 22% off, mostly too high, which passes, but is no better than guessing one value for all (rev-vdW-DF2 was 30% off, mostly too low, and misses). Without Au and Ag r²SCAN+rVV10's error is 32%, which would miss. The 31 on bare oxides and graphite were 18% off, which passes (rev-vdW-DF2 was 29% off, and misses). The 20 prefactors of desorption were 1.5 decades off, mostly too high, which only just passes, but is no better than guessing one value for all. The 16 free-energy barriers to a first reaction on metals were 26% off, mostly too low, which misses (rev-vdW-DF2 was 26% off, mostly too low, and misses). The 14 free-energy barriers to a layer's decomposition on metals were 51% off, mostly too high, which misses, and is no better than guessing one value for all (rev-vdW-DF2 was 50% off, and misses). The worst was four times too high, in a perfect layer that left its fragments no free site, and 3 more layers gave no value. The 10 chances that a precursor reacts at a collision were 4.2 decades off, too high in 8, which misses, and is no better than guessing one value for all (rev-vdW-DF2 was 4.0 decades off, too high in 8, and misses). About half of those references are our estimates from the dose that saturates a face, whereas the calculation is for its best site. The 12 chances that H₂ or CH₄ reacts at a collision with a metal were 1.6 decades off, too high in 12, which passes (rev-vdW-DF2 was 1.0 decades off, too high in 10, and passes). The 43 full layers' densities were 27% off, which misses. On metals the outcome was right for 42 of 43 molecules that react on heating, and 18 of 27 that leave whole, which misses. Another 5 of its slowest cases hadn't ended. No rate was checked for a precursor of Mo, Ru or Hf, on a native oxide, or for any precursor on a layer. The Si₃N₄ slab isn't in its lowest form. The values here count from the slab as it was prepared, unless they say otherwise.", "definitions": "Energies are electronic ones, in eV, with no zero-point term. A binding energy, a top and a reaction energy count from the surface and the molecule apart, and are negative where they lie lower. A reaction's top is its highest saddle, or what stands in for one, and its products may lie higher still. Its barrier is that top above the whole molecule's bound state, as it's given. No barrier was searched between that state and the gas or a path's start, so the desorption barrier is taken as the binding's size. A reaction's values are those of the site where its path was followed, and its product may lie lower at another. A table of the fastest reaction's rates takes each method's own fastest at each temperature. But on a layer each reaction's way in from the gas was followed too, and gives the top where it's the harder step. A layer's loss counts from the intact layer, with any co-reactant apart. It's that of one of the better-held molecules, so a weaker one may go sooner, and the last ones later. A method that has no value for it is given r²SCAN+rVV10's in the fates. Those and the uptakes are a freshly dosed layer's, before any co-reactant. A star marks what is bound to the surface, and ·H a molecule or ligand that has taken up a hydrogen.", "rates": {"about": "Rates are by transition-state theory, from each named method's energies on r²SCAN+rVV10's structures, with a value for each temperature. The spread is the range of the methods' logarithms. rev-vdW-DF2 and optB88-vdW are close kin, so their agreement shows little. Gases are ideal, with their translation, rigid rotation, symmetry number and spin. Calculated vibrations are r²SCAN+rVV10's harmonic ones, of the whole molecule and of the surface's light atoms that it engages. A small imaginary one counts as real, and any under 50 cm⁻¹ is raised to that. Estimated vibrations come from a rule of ours, which turns a gas's rigid motions into soft vibrations and is fitted to calculated ones, so their prefactors are only typical ones. On 919 calculated states, most of them outside that fit, it misses the free energy's thermal part by 12% on average (about 13-fold in a rate at 280 °C), and by far more with bulky ligands, so it's shifted to match a like calculated state where there is one. For a bulky precursor that is bonded or reacting on an insulator's layer, that shift instead comes from fits of ours to how tightly its structure is held, made on about 4,000 calculated states. With each face left out in turn, they miss those states' thermal part by 5% on average (about threefold in a rate at 250 °C). They're less sure in the most crowded states, and at a top that is no saddle. On a conductor's layer the same fits are used, and are less sure, since they were made on insulators. They're corrected there by half of their mean miss on the clean face, for that precursor or else for others. Every site is taken to cover 0.2 nm², to match the calculated one, to ignore its neighbours and to trap each molecule that strikes it while it's empty. Desorption follows from that by detailed balance. “At once” marks a constant over kT/h, about 10¹³ s⁻¹, where this theory fails and no spread is given. A reaction's rate is how fast an unreacted site is converted for good, if that were its only reaction. A product can fall back until its by-product leaves, or until a further step uses it up, which is assumed to take a second. Only the time that a site spends unreacted is counted, unless a reaction's note says otherwise, so a rate can exceed that step's. A layer's group that leaves as a molecule counts as lost only once it's in the gas. An H atom that splits off an arriving molecule on a metal is assumed not to return. The rate includes the wait for a molecule, so it can't exceed the collisions, and methods that all reach that limit may still differ on the barrier. Tunnelling, other conformers and a weakly bound molecule's free gliding are left out, so the spread isn't the whole error. These are single steps on an ideal face, and not rates of growth.", "celsius": [150, 250, 350], "pressures_Pa": {"precursor": 10, "inhibitor": 100, "co-reactant": 100}}, "surfaces": {"Mo(110)": {"is": "bare Mo(110)", "work_function_eV": {"r²SCAN+rVV10": 4.75}}, "Si₃N₄": {"is": "amorphous Si₃N₄ with 4.3 NH₂ and 4.3 NH per nm²", "note": "This is one patch of 1.2 nm² of one glass, whose sites differ from each other and from other patches'. Its top has tetrahedra that share an edge, which may be unusually reactive.", "slab's_band_edges_from_the_vacuum_eV": {"r²SCAN+rVV10": {"highest_filled": -4.53, "lowest_empty": -0.76}, "HSE06-D3(BJ)": {"highest_filled": -5.15, "lowest_empty": -0.75}}}}, "precursor_on_the_clean_surfaces": {"Mo(110)": {"cell": "1.54 nm², 88 atoms before the gas, 3×3 k-points and 540 eV", "doubts": ["Some of these results are doubtful; see the notes after them."], "whole_molecule": {"held_by": "3 bonds between its Mo and the face's Mo, 7 bonds between its O and the face's Mo and 4 bonds between its C and the face's Mo", "shortest_distances_Å": {"its Mo to the face's Mo": 2.65, "its O to the face's Mo": 2.0, "its C to the face's Mo": 2.25}, "its_most_stretched_bond": "Mo–O, by 22%", "bader_charge_of_the_bound_molecule_e": -2.66, "binding_energy_eV": {"r²SCAN+rVV10": -6.31, "rev-vdW-DF2": -5.73, "optB88-vdW": -5.69, "spread": "0.62 eV (10%)"}, "vibrations": "calculated", "desorption": {"log10_prefactor_per_second_at_250_C": 22.5, "log10_rate_constant_per_second": {"r²SCAN+rVV10": [-52.9, -38.5, -28.7], "rev-vdW-DF2": [-46.1, -32.9, -24.1], "optB88-vdW": [-45.5, -32.5, -23.7], "spread": [7.4, 6.0, 5.0]}}}, "fastest_reaction_by_r²SCAN+rVV10_at_250_C": {"equation": "MoO₂(acac)₂ → C₁₀H₁₃MoO₆* + H*, by C–H scission", "doubts": ["Some of these results are doubtful; see the notes after them."], "sort": "scission of one of its C–H bonds", "lengths_at_its_top_Å": {"C–H, parting": 1.47}, "bader_charge_of_the_gas's_atoms_at_its_end_e": -3.12, "barrier_eV": "Its top lies below the bound state that is given.", "top_eV": {"r²SCAN+rVV10": -6.53, "rev-vdW-DF2": -5.83, "optB88-vdW": -5.74, "spread": "0.79 eV (12%)"}, "reaction_energy_eV": {"r²SCAN+rVV10": -7.45, "rev-vdW-DF2": -6.67, "optB88-vdW": -6.62, "spread": "0.83 eV (11%)"}, "vibrations": "calculated", "notes_on_the_results": {"doubts": ["Its reaction energy is that of a lower form of the product, to which no way was calculated."]}}, "log10_rate_of_the_fastest_reaction_per_site_per_second": {"r²SCAN+rVV10": [4.2, 4.1, 4.1], "rev-vdW-DF2": [4.2, 4.1, 4.1], "optB88-vdW": [4.2, 4.1, 4.1], "spread": [0.0, 0.0, 0.0]}, "other_reactions": [{"equation": "MoO₂(acac)₂ → MoO(acac)₂* + O*", "doubts": ["Some of these results are doubtful; see the notes after them."], "r²SCAN+rVV10": {"reaction_energy_eV": -7.48}, "notes_on_the_results": {"doubts": ["Another proposed path, which might be lower, came to nothing in DFT.", "Its top has no imaginary vibration among the atoms that were moved, so it's very flat, or needs more of the face to move.", "One of its bonds parts where no saddle was located, so its saddle is that of another stage.", "In its product's settled form a further bond (Mo–O) is 33% longer than in the gas, and so has all but parted.", "Its reaction energy is that of a lower form of the product, to which no way was calculated."]}}], "notes_on_the_results": {"doubts": ["The bound molecule has a bond far longer than in the gas (Mo–O, by 22%), so it's only loosely called whole.", "One of its paths starts from a minimum at about -6.7 eV in r²SCAN+rVV10, which lies below the bound molecule but wasn't counted as whole. A molecule that settles there is held more firmly, and may face higher barriers, than is given."]}}, "Si₃N₄": {"cell": "2.33 nm², 210 atoms before the gas, 1×1 k-points and 540 eV", "doubts": ["Some of these results are doubtful; see the notes after them."], "whole_molecule": {"held_by": "1 hydrogen bond between its O and the face's H", "shortest_distances_Å": {"its O to the face's H": 2.16}, "bader_charge_of_the_bound_molecule_e": -0.04, "binding_energy_eV": {"r²SCAN+rVV10": -1.21, "rev-vdW-DF2": -1.01, "optB88-vdW": -1.36, "HSE06-D3(BJ)": -1.36, "spread": "0.35 eV (29%)"}, "vibrations": "calculated", "desorption": {"log10_prefactor_per_second_at_250_C": 19.5, "log10_rate_constant_per_second": {"r²SCAN+rVV10": [6.3, 8.9, 10.6], "rev-vdW-DF2": [8.6, 10.7, 12.1], "optB88-vdW": [4.5, 7.4, 9.3], "HSE06-D3(BJ)": [4.5, 7.4, 9.3], "spread": [4.1, 3.3, 2.8]}}}, "fastest_reaction_by_r²SCAN+rVV10_at_250_C": {"equation": "N–H* + MoO₂(acac)₂ → N–MoO₂(acac)* + Hacac", "doubts": ["Some of these results are doubtful; see the notes after them."], "sort": "exchange of its acac with the face's N–H", "lengths_at_its_top_Å": {"N–H, parting": 1.5, "H–O, forming": 1.1, "Mo–N, forming": 2.06}, "barrier_eV": {"r²SCAN+rVV10": 0.72, "rev-vdW-DF2": 0.68, "optB88-vdW": 0.71, "HSE06-D3(BJ)": 0.66, "spread": "0.06 eV (8%)"}, "top_eV": {"r²SCAN+rVV10": -0.49, "rev-vdW-DF2": -0.33, "optB88-vdW": -0.65, "HSE06-D3(BJ)": -0.7, "ωB97M-V": -0.49, "spread": "0.37 eV (76%)"}, "reaction_energy_with_the_by_product_in_the_gas_eV": {"r²SCAN+rVV10": -0.03, "rev-vdW-DF2": -0.05, "optB88-vdW": -0.16, "HSE06-D3(BJ)": -0.38, "ωB97M-V": -0.02, "spread": "0.36 eV"}, "the_same_with_the_product_settled_to_a_lower_form_which_the_rates_do_not_use_eV": {"r²SCAN+rVV10": -0.21, "rev-vdW-DF2": -0.21, "optB88-vdW": -0.33, "HSE06-D3(BJ)": -0.59, "ωB97M-V": -0.25, "spread": "0.38 eV (181%)"}, "desorption_barrier_of_the_by_product_eV": {"r²SCAN+rVV10": 0.81, "rev-vdW-DF2": 0.62, "optB88-vdW": 0.84, "HSE06-D3(BJ)": 0.69, "ωB97M-V": 0.86, "spread": "0.24 eV (30%)"}, "vibrations": "calculated", "log10_prefactor_per_second_at_250_C": 12.6, "notes_on_the_results": {"doubts": ["Another proposed path, which might be lower, came to nothing in DFT."]}}, "log10_rate_of_the_fastest_reaction_per_site_per_second": {"r²SCAN+rVV10": [3.0, 1.9, 1.1], "rev-vdW-DF2": [1.2, 0.4, -0.2], "optB88-vdW": [4.0, 3.3, 2.4], "HSE06-D3(BJ)": [4.1, 3.7, 2.8], "spread": [2.9, 3.3, 3.0]}, "other_reactions": [{"equation": "N–H* + MoO₂(acac)₂ → N–MoO(OH)(acac)₂*", "doubts": ["Some of these results are doubtful; see the notes after them."], "r²SCAN+rVV10": {"reaction_energy_eV": -0.7}, "notes_on_the_results": {"doubts": ["At 250 °C its product mostly falls back.", "Its reaction energy is that of a lower form of the product, to which no way was calculated."]}}], "notes_on_the_results": {"doubts": ["D3's coefficients for Mo switch near these structures, by a step of about 0.13 eV for each such atom, so HSE06-D3(BJ)'s values are less sure."]}}}, "inhibitor_on_the_clean_surfaces": {"Mo(110)": {"cell": "1.12 nm², 64 atoms before the gas, 3×3 k-points and 510 eV", "doubts": ["Some of these results are doubtful; see the notes after them."], "whole_molecule": {"held_by": "2 bonds between its N and the face's Mo, 2 bonds between its Si and the face's Mo and 2 bonds between its C and the face's Mo", "shortest_distances_Å": {"its N to the face's Mo": 2.25, "its Si to the face's Mo": 2.76, "its C to the face's Mo": 2.63}, "its_most_stretched_bond": "Si–N, by 16%", "bader_charge_of_the_bound_molecule_e": -0.75, "binding_energy_eV": {"r²SCAN+rVV10": -1.84, "rev-vdW-DF2": -1.55, "optB88-vdW": -1.46, "spread": "0.38 eV (21%)"}, "vibrations": "calculated", "desorption": {"log10_prefactor_per_second_at_250_C": 21.4, "log10_rate_constant_per_second": {"r²SCAN+rVV10": [-0.8, 3.5, 6.3], "rev-vdW-DF2": [2.6, 6.2, 8.7], "optB88-vdW": [3.7, 7.1, 9.4], "spread": [4.5, 3.6, 3.1]}}}, "fastest_reaction_by_r²SCAN+rVV10_at_250_C": {"equation": "SiMe₂(NMe₂)₂ → C₆H₁₇N₂Si* + H*, by C–H scission", "doubts": ["Some of these results are doubtful; see the notes after them."], "sort": "scission of one of its C–H bonds", "lengths_at_its_top_Å": {"C–H, parting": 1.44}, "bader_charge_of_the_gas's_atoms_at_its_end_e": -1.15, "barrier_eV": {"r²SCAN+rVV10": 0.31, "rev-vdW-DF2": 0.27, "optB88-vdW": 0.23, "spread": "0.08 eV (26%)"}, "top_eV": {"r²SCAN+rVV10": -1.53, "rev-vdW-DF2": -1.28, "optB88-vdW": -1.23, "spread": "0.30 eV (20%)"}, "reaction_energy_eV": {"r²SCAN+rVV10": -2.79, "rev-vdW-DF2": -2.43, "optB88-vdW": -2.37, "spread": "0.42 eV (15%)"}, "vibrations": "calculated and estimated", "log10_prefactor_per_second_at_250_C": 13.2, "notes_on_the_results": {"doubts": ["Its reaction energy is that of a lower form of the product, to which no way was calculated."]}}, "log10_rate_of_the_fastest_reaction_per_site_per_second": {"r²SCAN+rVV10": [5.3, 5.3, 5.2], "rev-vdW-DF2": [5.3, 5.3, 5.2], "optB88-vdW": [5.3, 5.3, 5.2], "spread": [0.0, 0.0, 0.0]}, "other_reactions": [{"equation": "SiMe₂(NMe₂)₂ → SiMe₂(NMe₂)* + NMe₂*", "doubts": ["Some of these results are doubtful; see the notes after them."], "r²SCAN+rVV10": {"reaction_energy_eV": -2.49}, "notes_on_the_results": {"doubts": ["On its path the molecule comes near its periodic image, so the values include that contact."]}}], "notes_on_the_results": {"doubts": ["The bound molecule comes within 3.0 Å of its periodic image, so its energy includes that contact."]}}, "Si₃N₄": {"cell": "1.16 nm², 105 atoms before the gas, 1×1 k-points and 510 eV", "whole_molecule": {"held_by": "1 hydrogen bond between its N and the face's H", "shortest_distances_Å": {"its N to the face's H": 2.31}, "bader_charge_of_the_bound_molecule_e": 0.0, "binding_energy_eV": {"r²SCAN+rVV10": -0.75, "rev-vdW-DF2": -0.66, "optB88-vdW": -0.92, "HSE06-D3(BJ)": -0.81, "ωB97M-V": -0.87, "spread": "0.26 eV (35%)"}, "vibrations": "calculated", "desorption": {"log10_prefactor_per_second_at_250_C": 18.2, "log10_rate_constant_per_second": {"r²SCAN+rVV10": [10.6, 12.0, 13.0], "rev-vdW-DF2": [11.7, 12.9, "at once"], "optB88-vdW": [8.6, 10.4, 11.7], "HSE06-D3(BJ)": [9.9, 11.5, 12.5], "ωB97M-V": [9.2, 11.0, 12.1], "spread": [3.1, 2.5, null]}}}, "fastest_reaction_by_r²SCAN+rVV10_at_250_C": {"equation": "N–H* + SiMe₂(NMe₂)₂ → N–SiMe₂(NMe₂)* + HNMe₂", "sort": "exchange of its NMe₂ with the face's N–H", "lengths_at_its_top_Å": {"N–H, parting": 1.69, "H–N, forming": 1.07, "Si–N, forming": 2.45}, "barrier_eV": {"r²SCAN+rVV10": 1.43, "rev-vdW-DF2": 1.38, "optB88-vdW": 1.43, "HSE06-D3(BJ)": 1.43, "ωB97M-V": 1.49, "spread": "0.11 eV (8%)"}, "top_eV": {"r²SCAN+rVV10": 0.68, "rev-vdW-DF2": 0.72, "optB88-vdW": 0.5, "HSE06-D3(BJ)": 0.61, "ωB97M-V": 0.62, "spread": "0.22 eV (32%)"}, "reaction_energy_with_the_by_product_in_the_gas_eV": {"r²SCAN+rVV10": -0.47, "rev-vdW-DF2": -0.41, "optB88-vdW": -0.56, "HSE06-D3(BJ)": -0.62, "ωB97M-V": -0.55, "spread": "0.21 eV (45%)"}, "desorption_barrier_of_the_by_product_eV": {"r²SCAN+rVV10": 0.43, "rev-vdW-DF2": 0.41, "optB88-vdW": 0.52, "HSE06-D3(BJ)": 0.48, "ωB97M-V": 0.45, "spread": "0.11 eV (26%)"}, "vibrations": "calculated", "log10_prefactor_per_second_at_250_C": 11.3}, "log10_rate_of_the_fastest_reaction_per_site_per_second": {"r²SCAN+rVV10": [-10.9, -9.2, -8.0], "rev-vdW-DF2": [-11.4, -9.6, -8.3], "optB88-vdW": [-8.8, -7.5, -6.6], "HSE06-D3(BJ)": [-10.1, -8.6, -7.5], "ωB97M-V": [-10.3, -8.7, -7.6], "spread": [2.6, 2.1, 1.7]}}}, "inhibitor_layers": {"Mo(110)": {"form": "a layer of SiC₆H₁₇N₂ from SiMe₂(NMe₂)₂, held by C–Mo and N–Mo bonds (SiMe₂(NMe₂)₂ → SiC₆H₁₇N₂* + ½ H₂)", "doubts": ["Some of these results are doubtful; see the notes after them."], "molecules_in_the_cell": 3, "molecules_per_nm2": 2.0, "height_Å": 5.6, "bonds_to_the_face": {"C–Mo": {"for_each_molecule": 2.3, "mean_Å": 2.39}, "N–Mo": {"for_each_molecule": 1.7, "mean_Å": 2.5}}, "share_of_the_face_hidden_from_above": 0.94, "widest_opening_from_above_Å": 1.3, "widest_opening_with_one_missing_Å": 5.2, "energy_of_adding_the_first_eV": {"r²SCAN+rVV10": -2.08, "rev-vdW-DF2": -1.85, "optB88-vdW": -1.8, "spread": "0.28 eV (13%)"}, "loss_by_heat": {"equation": "C₆H₁₇N₂Si* → CH₂* + C₅H₁₅N₂Si*", "doubts": ["Only the scission of one of each molecule's Si–C bonds was searched. Its other bonds may part far sooner.", "Some of these results are doubtful; see the notes after them."], "top_eV": {"r²SCAN+rVV10": 0.24, "rev-vdW-DF2": 0.2, "optB88-vdW": 0.29, "spread": "0.09 eV (37%)"}, "reaction_energy_eV": {"r²SCAN+rVV10": -0.36, "rev-vdW-DF2": -0.3, "optB88-vdW": -0.18, "spread": "0.18 eV (50%)"}, "vibrations": "calculated and estimated", "log10_rate_of_crossing_its_top_per_molecule_per_second": {"r²SCAN+rVV10": [10.2, 10.7, 11.1], "rev-vdW-DF2": [10.7, 11.1, 11.4], "optB88-vdW": [9.7, 10.3, 10.7], "spread": [1.0, 0.8, 0.7]}, "notes_on_the_results": {"doubts": ["By r²SCAN+rVV10 at 250 °C its product mostly falls back, so its rate of crossing is an upper limit on its decomposing by this path.", "In C₆H₁₇N₂Si* → CH₂* + C₅H₁₅N₂Si* nothing was followed to the gas. Its products lie where the path ended, which may be far above their lowest places. So the molecule may decompose nearly as fast as it crosses that top."]}}, "notes_on_the_results": {"doubts": ["The program warned of the cell with 4 molecules (density in vacuum)."]}}, "Si₃N₄": {"no_layer": "No layer was built, since by r²SCAN+rVV10 the whole molecule leaves within a second even at 100 °C, and no reaction that was found would leave a lasting product within an hour at 1 kPa and up to 400 °C."}}, "precursor_on_a_full_layer": {"Mo(110)": {"note": "These take the layer as given, though r²SCAN+rVV10 doesn't show it to stay at 150 or 250 or 350 °C.", "cell": "1.54 nm², with 166 atoms in the slab and its layer, 2×2 k-points and a cutoff of 540 eV", "doubts": ["Some of these results are doubtful; see the notes after them."], "whole_molecule": {"held_by": "the charge that it has traded with the surface, with no bond or hydrogen bond, going by distances", "shortest_distances_Å": {"its Mo to an inhibitor's H": 3.05}, "height_of_its_Mo_above_the_undisturbed_layer's_highest_heavy_atom_Å": 0.8, "bader_charge_of_the_bound_molecule_e": -0.6, "binding_energy_eV": {"r²SCAN+rVV10": -1.22, "rev-vdW-DF2": -1.04, "optB88-vdW": -1.37, "spread": "0.33 eV (27%)"}, "vibrations": "estimated", "desorption": {"log10_prefactor_per_second_at_250_C": 18.6, "log10_rate_constant_per_second": {"r²SCAN+rVV10": [5.3, 7.9, 9.6], "rev-vdW-DF2": [7.5, 9.6, 11.1], "optB88-vdW": [3.5, 6.4, 8.4], "spread": [4.0, 3.2, 2.7]}}}, "fastest_reaction_by_r²SCAN+rVV10_at_250_C": {"equation": "MoO₂(acac)₂ → C₁₀H₁₃MoO₆* + H*, by C–H scission", "doubts": ["Some of these results are doubtful; see the notes after them."], "sort": "scission of one of its C–H bonds", "lengths_at_its_top_Å": {"C–H, parting": 1.54}, "barrier_eV": {"r²SCAN+rVV10": 1.04, "rev-vdW-DF2": 1.02, "optB88-vdW": 1.04, "spread": "0.02 eV (2%)"}, "reaction_energy_eV": {"r²SCAN+rVV10": -1.1, "rev-vdW-DF2": -0.89, "optB88-vdW": -1.26, "spread": "0.37 eV (34%)"}, "vibrations": "estimated", "log10_prefactor_per_second_at_250_C": 10.1, "notes_on_the_results": {"doubts": ["By r²SCAN+rVV10 at 250 °C its H could return within a second, so its rate holds only if that H is carried off.", "Its product has a MoC₁₀H₁₃O₆ with no bond to the face or the layer. Whether that would stay wasn't calculated.", "The search moved inhibitors by up to 1.9 Å across the face, and the energies include that. No barrier to those moves was calculated, so the layer may block more than this shows."]}}, "log10_rate_of_the_fastest_reaction_per_site_per_second": {"r²SCAN+rVV10": [-1.2, -1.9, -2.3], "rev-vdW-DF2": [-3.1, -3.4, -3.6], "optB88-vdW": [-0.1, -0.4, -1.1], "spread": [3.0, 3.0, 2.5]}, "notes_on_the_results": {"doubts": ["The whole precursor binds more strongly once it has entered between the inhibitors, which is listed as a reaction.", "The bound precursor is partly or wholly an ion, with no bond to the face or the layer. Such ions repel, so this binding holds only for about one to a cell, and doesn't show that they would fill the sites. No hybrid checked that transfer of charge, which semilocal functionals tend to overstate."]}}}, "precursor_on_a_layer_with_one_molecule_missing": {"Mo(110)": {"note": "These take the layer as given, though r²SCAN+rVV10 doesn't show it to stay at 150 or 250 or 350 °C.", "cell": "1.54 nm², with 140 atoms in the slab and its layer, 2×2 k-points and a cutoff of 540 eV", "not_searched": ["No further reaction was searched, since in the learned potential the precursor reacts freely with the face itself."], "whole_molecule": {"held_by": "bonding of its Mo to the face's Mo and bonding of its O to the face's Mo", "shortest_distances_Å": {"its O to the face's Mo": 2.07, "its Mo to the face's Mo": 2.47}, "height_of_its_Mo_above_the_undisturbed_layer's_highest_heavy_atom_Å": -2.2, "bader_charge_of_the_bound_molecule_e": -2.25, "binding_energy_eV": {"r²SCAN+rVV10": -5.74, "rev-vdW-DF2": -5.04, "optB88-vdW": -5.42, "spread": "0.70 eV (12%)"}, "vibrations": "estimated", "desorption": {"log10_prefactor_per_second_at_250_C": 21.2, "log10_rate_constant_per_second": {"r²SCAN+rVV10": [-46.7, -33.7, -24.9], "rev-vdW-DF2": [-38.4, -27.0, -19.3], "optB88-vdW": [-42.9, -30.6, -22.3], "spread": [8.3, 6.7, 5.6]}}}, "fastest_reaction_by_r²SCAN+rVV10_at_250_C": {"equation": "MoO₂(acac)₂ → C₁₀H₁₃MoO₆* + H*, by C–H scission", "doubts": ["Some of these results are doubtful; see the notes after them."], "sort": "scission of one of its C–H bonds", "lengths_at_its_top_Å": {"C–H, parting": 1.61}, "barrier_eV": {"r²SCAN+rVV10": 0.68, "rev-vdW-DF2": 0.67, "optB88-vdW": 0.79, "spread": "0.12 eV (18%)"}, "top_eV": {"r²SCAN+rVV10": -5.06, "rev-vdW-DF2": -4.37, "optB88-vdW": -4.63, "spread": "0.69 eV (14%)"}, "reaction_energy_eV": {"r²SCAN+rVV10": -5.87, "rev-vdW-DF2": -5.12, "optB88-vdW": -5.49, "spread": "0.75 eV (13%)"}, "vibrations": "estimated", "log10_prefactor_per_second_at_250_C": 12.4, "notes_on_the_results": {"doubts": ["By r²SCAN+rVV10 at 250 °C its H could return within a second, so its rate holds only if that H is carried off."]}}, "log10_rate_of_the_fastest_reaction_per_site_per_second": {"r²SCAN+rVV10": [4.1, 4.1, 4.1], "rev-vdW-DF2": [4.1, 4.1, 4.1], "optB88-vdW": [4.0, 4.1, 4.1], "spread": [0.1, 0.0, 0.0]}, "other_reactions": [{"equation": "MoO₂(acac)₂ → its products* (Mo–O parted)", "doubts": ["Some of these results are doubtful; see the notes after them."], "r²SCAN+rVV10": {"reaction_energy_eV": -5.58}, "notes_on_the_results": {"doubts": ["No barrier was found.", "At 250 °C its product mostly falls back.", "That nothing hinders its way from the gas is the learned potential's finding alone."]}}]}}, "comparison": {"about": "These are calculated steps on ideal slabs, and no forecast of whether or where a film grows, even where the methods agree. A rule that we built on such steps called 22 of 50 published cases of selective deposition rightly (44%), where always saying “no selectivity” gets 25. What follows comes from the same states as the rates above. The precursor's uptake is how often an empty site gains it for at least a second. Where the bound molecule stays that long, every collision is assumed to count, less any that a calculated saddle before that state turns back. Otherwise it's the collisions times the chance of its likeliest reaction that leaves its central atom there. It has a range where a product can fall back or carry that atom off, or where the whole molecule, if it ignored its neighbours, would fill most sites but leaves within a second, as the further step that uses that state up takes a second or no time. Where r²SCAN+rVV10 has a by-product leave within that second, its calculated exit is the further step, and gives no range. By our own criterion the inhibitor stays where a lone molecule takes the layer's form within 100 s at 100 Pa, and then can't return to the gas within a second. A form that loses an H to a metal, or an acidic one to a bare metallic nitride's N or a metal's adsorbed O (whose hop to the metal is assumed), stays instead unless it's over 0.2 eV uphill in free energy, with that H adsorbed or gone as H₂ at 0.1 Pa, and always where we lack the H's energy. The layer is then taken to be complete, unless heat removes one of its molecules, or takes one over the top of a scission on a metal (other than a β hydrogen's), within a second, which may only thin it, and the precursor then has no rate. Nor has it where a form that wouldn't last crosses such a top, or loses one of two fragments other than H, sooner than it returns to the gas. Otherwise, where no form stays the surface is taken to be clean, though a few molecules may still break there, and where only another form does, whose layer wasn't calculated, the precursor has no rate. A layer is full by our own cut-off on what a further molecule gains, and a missing molecule's site is as it was before the inhibitor came. Further bonds, cross-links and reactions of a molecule's leftover ligands are left out, and only a few sorts of loss were searched. A form that has given off a by-product is assumed not to return, though on a hydroxylated oxide it might, by taking a neighbouring OH's proton.", "the_inhibitor's_fate": {"Mo(110)": {"note": "These leave out a possible way of decomposing, which wasn't searched.", "r²SCAN+rVV10": ["thins or decomposes", "thins or decomposes", "thins or decomposes"], "rev-vdW-DF2": ["thins or decomposes", "thins or decomposes", "thins or decomposes"], "optB88-vdW": ["thins or decomposes", "thins or decomposes", "thins or decomposes"]}, "Si₃N₄": {"r²SCAN+rVV10": ["reacts too slowly to stay", "reacts too slowly to stay", "reacts too slowly to stay"], "rev-vdW-DF2": ["reacts too slowly to stay", "reacts too slowly to stay", "reacts too slowly to stay"], "optB88-vdW": ["reacts too slowly to stay", "reacts too slowly to stay", "reacts too slowly to stay"], "HSE06-D3(BJ)": ["reacts too slowly to stay", "reacts too slowly to stay", "reacts too slowly to stay"], "ωB97M-V": ["reacts too slowly to stay", "reacts too slowly to stay", "reacts too slowly to stay"]}}, "log10_of_the_precursor's_uptake_on_Mo(110)_over_that_on_Si₃N₄": {"without the inhibitor": {"r²SCAN+rVV10": [1.2, 2.2, 3.0], "rev-vdW-DF2": [3.0, 3.8, 4.2], "optB88-vdW": [0.1, 0.8, 1.7], "spread": [2.9, 3.0, 2.5]}}, "at_250_C": {"the inhibitor": "By r²SCAN+rVV10, on Mo(110) the inhibitor thins or decomposes, and on Si₃N₄ it reacts too slowly to stay. On Mo(110) heat breaks up a better-held molecule of the layer in very roughly 10^-11 s (C₆H₁₇N₂Si* → CH₂* + C₅H₁₅N₂Si*, -0.4 eV), though its fragments may rejoin. What that leaves can differ from the calculated gap.", "without the inhibitor": "By r²SCAN+rVV10, on Mo(110) the precursor binds by 6.3 eV and stays, and is assumed to be taken up at every collision, which is an upper limit, as any barrier on its way in is left out. On Mo(110) its bound state already has a bond far longer than in the gas, and so is partly reacted. On Si₃N₄ the precursor is taken up by reacting (N–H* + MoO₂(acac)₂ → N–MoO₂(acac)* + Hacac), at about 10^2 s⁻¹. On Si₃N₄ that reaction may have an easier way than the one that is given, so the rate may be too low. Its calculated uptake is at least tenfold faster on Mo(110) by r²SCAN+rVV10 and rev-vdW-DF2, but within tenfold on the two by optB88-vdW. It's over 1 s⁻¹ on both by all 3 methods."}}, "run_times": {"about": "Measured hours of all the calculations that this pair draws on, most of which other records share. A card is a GPU.", "programs": ["dft", "dft", "PET-MAD-S 1.6.0", "dft-python", "simple-dftd3 1.7"], "r²SCAN+rVV10": {"core_hours": 2308.46, "card_hours": 1.32}, "rev-vdW-DF2": {"core_hours": 203.62}, "optB88-vdW": {"core_hours": 206.2}, "HSE06-D3(BJ)": {"core_hours": 38.82, "card_hours": 0.03}, "ωB97M-V": {"core_hours": 241.19, "card_hours": 0.06}, "searches, and other runs": {"core_hours": 693.14, "card_hours": 0.27}}}